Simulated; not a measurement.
{"formula": "C11H12N2O4S", "space_group": "P-1", "property": "spin–orbit splittings at the band edges", "method": {"name": "r²SCAN with spin–orbit coupling", "program": "dft", "known_error": "In our tests on 11 semiconductors with no atom heavier than tellurium, r²SCAN's split-off energies were typically 5% under the measured ones (in Carrier and Wei, arXiv:cond-mat/0403409), while its gaps are usually too narrow, and its spin splittings have had only one test against measurement (Sakano et al., arXiv:1205.3005)."}, "notes": ["The bands, and so the gap, were made self-consistent with spin–orbit coupling, with no atom moved.", "The crystal has an inversion, which with time reversal keeps every level twofold, so no band's spins are split.", "Coordinates of k are in the reciprocal axes of the conventional cell.", "The remaining notes are on the crystal's structure and ground state.", "In a crystal of molecules, the gap in r²SCAN+rVV10 was typically 35 to 45% narrower than by G₀W₀ in our tests."], "values": {"r²SCAN_gap_without_the_coupling_eV": 2.91, "r²SCAN_gap_with_the_coupling_eV": 2.91, "valence_top_at": "zone-boundary point k = (0.5, −0.5, 0)", "conduction_bottom_at": "zone-boundary point k = (0.5, 0, −0.5)", "valence_spin_splitting_meV": 0, "valence_spin_splitting_coefficient_α_eV_Å": 0, "conduction_spin_splitting_meV": 0, "conduction_spin_splitting_coefficient_α_eV_Å": 0}, "structure": {"cell": {"a": 8.132, "b": 8.766, "c": 8.872, "alpha": 95.07, "beta": 105.9, "gamma": 113.71}, "sites": [["C", "2i", 0.044, 0.4329, 0.2719], ["C", "2i", 0.075, 0.8243, 0.6273], ["C", "2i", 0.1198, 0.2379, 0.4987], ["C", "2i", 0.1284, 0.1063, 0.8907], ["C", "2i", 0.1716, 0.8401, 0.9202], ["C", "2i", 0.1916, 0.2803, 0.9418], ["C", "2i", 0.2346, 0.4888, 0.4052], ["C", "2i", 0.2315, 0.0236, 0.9681], ["C", "2i", 0.3585, 0.3751, 0.0727], ["C", "2i", 0.3921, 0.1209, 0.1045], ["C", "2i", 0.4591, 0.2951, 0.1558], ["H", "2i", -0.0055, 0.0325, 0.7932], ["H", "2i", 0.0428, 0.5151, 0.6876], ["H", "2i", 0.0672, 0.4781, 0.1654], ["H", "2i", 0.106, 0.1956, 0.6084], ["H", "2i", 0.1541, 0.9627, 0.6607], ["H", "2i", 0.1096, 0.3417, 0.8806], ["H", "2i", 0.1591, 0.7757, 0.5782], ["H", "2i", 0.2094, 0.1909, 0.456], ["H", "2i", 0.3049, 0.6277, 0.4464], ["H", "2i", 0.3277, 0.4497, 0.36], ["H", "2i", 0.4086, 0.5114, 0.1129], ["H", "2i", 0.4135, 0.6328, 0.74], ["O", "2i", 0.2113, 0.4197, 0.5414], ["O", "2i", 0.249, 0.8664, 0.3028], ["O", "2i", 0.4898, 0.7824, 0.2597], ["O", "2i", 0.4918, 0.0431, 0.1918], ["N", "2i", 0.0553, 0.754, 0.7692], ["N", "2i", 0.2261, 0.7536, 0.0219], ["S", "2i", 0.357, 0.8502, 0.2037]], "relaxed_in": "r²SCAN+rVV10", "starting_structure": "a measured one from the Crystallography Open Database"}, "ground_state": {"method": "r²SCAN+rVV10", "program": "dft", "energy_above_hull_meV_per_atom": 262, "magnetic_order": "none"}, "notes_on_the_results": {"notes": ["Without the coupling, neither edge is a threefold level that lies clear of the other bands, so no split-off energy is given.", "The remaining notes are on the crystal's structure and ground state.", "Its volume ends 7% smaller than in the measured structure from which it began. The calculation leaves out thermal and zero-point expansion."]}, "run_times": {"this_property": ["r²SCAN single point, 2 runs (60 atoms): 11 s (3×3×3 k-mesh) and 25 s (80 k-points) on 16 vCPUs (AMD EPYC).", "r²SCAN single point with band energies, 3 runs (60 atoms, 3×3×3 k-mesh): from 17 s (bands at 45 k-points) to 28 s (bands at 98 k-points) on 16 vCPUs (AMD EPYC), summing to 67 s.", "r²SCAN+SOC single point with band energies (60 atoms, 3×3×3 k-mesh, with a search for the band edges over many further k-points): 32 s on 16 vCPUs (AMD EPYC).", "Together these used 36 vCPU-minutes."]}}